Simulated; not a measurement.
{"fragment": "SiH3SiH2SiH2", "formula": "Si3H7", "covered_by": "acac*, 3 in the cell, or 1.9 a nm²", "abbreviations": {"acac": "acetylacetonate, C5H7O2"}, "face": "NiSi(111)", "about": "Part of a network of reactions for the thermal atomic layer deposition of NiSi on itself. The slab was cut from the crystal at rev-vdW-DF2's lattice (a = 5.156, b = 3.364, c = 5.600 Å), and is 8.2 Å thick, with its lowest 57% of atoms held and Ni and Si outermost. In rev-vdW-DF2 it had the lowest surface energy, by only 1 to 3%, of 39 endings of 9 low-index faces that aren't polar, each in its smallest cell, at chemical potentials midway between those of the film's equilibria with its two neighbouring solids. In rev-vdW-DF2's tests of this slab with Cl, CO and an adatom, a finer k-mesh than the energies' moved an energy of adsorption by up to 0.01 eV (0.8%), a wider cell (where the site was the same) by 0.009 eV (0.7%), and more held layers by 0.03 eV (2.3%), where the percentages are of those energies' mean size.", "method": "Plane-wave PAW DFT in our DFT code. rev-vdW-DF2 made the structures and vibrations, from starts that learned potentials proposed, and r²SCAN+rVV10, optB88-vdW and RPBE are single points on those structures. optB88-vdW is close kin to rev-vdW-DF2, so their agreement shows little. RPBE has no dispersion, so it binds large fragments too weakly, to the slab and to each other. A star marks what is adsorbed. Energies are electronic, with no zero-point energy unless they say so. PET-MAD ran with D3 dispersion. The slab is Ni56Si64, with its lowest 68 atoms held, in a cell of 1.54 nm² by 27.5 Å, with a dipole correction. Its k-mesh is 2×2 shifted for structures and 3×3 shifted for energies, which are extrapolated from a Gaussian smearing of 0.2 eV. Each energy had a search for lower electronic states. rev-vdW-DF2's also tested for a magnet, and the other methods have spin only where it found one. In a bond or a structure the slab's atoms are marked (s) and the layer's (l), and z is from the slab's highest atom under the layer alone. Atoms count as bonded within 1.22 times the sum of their covalent radii plus 0.1 Å, and hollows of different stacking aren't told apart. Wavenumbers are with the slab held still, so by the reduced mass the stretch of a bond to one of its atoms is too low, by up to about half where that atom is much the lighter. The layer is held still too, so the stretch of a heavy atom's bond to one of its light atoms can be several times too low. The layer's copies are spectators, and whatever the equation names is added to them. Every structure has that same count, which stay whole on the slab but are arranged anew, and its energy is taken against the layer alone, as its own search arranged it, which needn't be the lowest way. What is added can squeeze the spectators into the rest of a small cell, which can cost more than on a wide face at this coverage. Only a metal atom that is added, bare or in a complex, may bond to spectators, and not if one of its ligands is their like. Any other bond to one counts as another species, and so as another step. Whether such a layer would form, or last at a process's temperature, isn't tested here.", "the_layer_alone_in_rev-vdW-DF2": {"copies_by_their_bonds": {"C to 1 Ni; C to 1 Si; O to 1 Si (×2)": 2, "C to 1 Si (×2); O to 1 Ni; O to 1 Si": 1}}, "known_errors": ["Against 9 binding energies of H, O and small molecules on Ru, Rh and Ir, derived from measurements, the mean absolute error was 0.33 eV (29% of the mean size) in rev-vdW-DF2, 0.49 (43%) in r²SCAN+rVV10, 0.33 (29%) in optB88-vdW and 0.29 (25%) in RPBE. In rev-vdW-DF2, all of them were too strong. RPBE's error is mostly that of NH₃ and two alkanes, which it binds too weakly or not at all. In rev-vdW-DF2, 7 differences between them of over 0.2 eV (0.61 on average) were 25% off, and 100% had the right sign. So rev-vdW-DF2 missed our pass mark (0.2 eV and 25%, with differences under 50% off and 85% right in sign). Trends between faces are barely tested. No measured case had a halogen, a precursor or a large ligand, or was on Mo or a compound.", "That check is of clean faces. Among spectators only two values were checked, water's binding among O on Ru and CO's barrier to burning among O on Rh (with 0.44 of a layer, against the measured 0.5), and the mean absolute error was 0.18 eV (20% of the mean size) in rev-vdW-DF2, 0.33 (37%) in r²SCAN+rVV10, 0.18 (21%) in optB88-vdW and 0.27 (30%) in RPBE. These are too few for a pass.", "A lower arrangement may exist. A fragment that is no step's reactant has seldom had such a start.", "Of 161 random states and tops on covered faces, a search twice as long from another seed found one lower by over 0.1 eV for 29 (18%), by 1.12 eV at most, and only a higher one for 25. It found one for 1 of the 2 that had none.", "In 14 random cases with no spin in the narrower cells, VASP's r²SCAN+rVV10 gave the saddles' heights over their two ends within 0.008 eV of this program's on average (1.0% of their mean size), and 0.04 eV at worst."], "search": "The learned potential PET-MAD relaxed 64 starts, and then 32 changes to the lowest. Some were set aside, as it bonded to a spectator (4 starts); it broke up (1 start). Another learned potential relaxed the lowest again. DFT relaxed 3 of the proposed structures.", "reaction": "3 SiH4(g) → SiH3SiH2SiH2* + 2.5 H2(g)", "its_energy_eV": {"covered": {"rev-vdW-DF2": -0.93, "r²SCAN+rVV10": -1.05, "optB88-vdW": -0.93, "RPBE": 0.19, "range": "1.24 eV, 160% of their mean size (0.12 eV without RPBE)", "signs": "differ, but only by RPBE's"}, "clean": {"rev-vdW-DF2": -1.06, "r²SCAN+rVV10": -1.17, "optB88-vdW": -1.0, "RPBE": -0.12}}, "rise_from_the_clean_face_eV": {"rev-vdW-DF2": 0.13, "r²SCAN+rVV10": 0.12, "optB88-vdW": 0.07, "RPBE": 0.31, "range": "0.24 eV, 152% of their mean size (0.06 eV without RPBE)", "signs": "agree"}, "in_rev-vdW-DF2": {"bonded": "Si to 1 Ni and 1 Si; H to 1 Ni", "bonded_on_the_clean_face": "Si to 1 Ni and 1 Si; H to 1 Ni", "bonds_to_the_slab_Å": {"Si1–Si(s)": [2.3], "Si1–Ni(s)": [2.57], "H3–Ni(s)": [1.68]}, "own_bonds_Å": {"Si1–H2": 1.5, "Si1–H3": 1.61, "Si1–Si4": 2.35, "Si4–H5": 1.49, "Si4–H6": 1.5, "Si4–Si7": 2.35, "Si7–H8": 1.49, "Si7–H9": 1.5, "Si7–H10": 1.5}, "bader_charge_e": -0.11, "bader_charges_e": {"Si1": 1.0, "Si4": 1.33, "Si7": 1.93}, "work_function_eV": {"the_layer_alone": 3.85, "with_it": 3.88}, "wavenumbers_cm-1": "41 60 78 80 126 162 183 257 337 397 420 451 488 494 618 651 665 734 844 884 919 923 1233 1531 2091 2096 2133 2145 2161 2173", "to_the_nearest_spectators_Å": ["H2–H(l) 2.30", "Si7–H(l) 3.02", "Si1–H(l) 3.04"], "structure_Å": "Si1 0.00 0.00 2.04; H2 1.08 -0.52 2.94; H3 -0.65 -1.39 1.56; Si4 -1.65 0.94 3.42; H5 -2.75 1.60 2.68; H6 -2.23 -0.19 4.23; Si7 -0.64 2.44 4.92; H8 -0.23 3.71 4.24; H9 0.57 1.81 5.53; H10 -1.59 2.79 6.02; Ni(s) -0.50 -1.33 -0.11; Si(s) 0.82 0.64 -0.02; H(l) 2.67 -1.97 2.10; H(l) -3.13 3.96 4.13; H(l) 1.85 2.35 2.58"}, "notes": ["Some of the clean face's values are from a cell of another width."], "run_times": ["a search for a fragment's layers with the learned potential PET-MAD (190 atoms): 1,984 s on 16 vCPUs (AMD EPYC).", "anneals by molecular dynamics, and relaxations with a learned potential, and not DFT (162 atoms): 159 s on one shared H100.", "relaxations with a learned potential, and not DFT, 2 runs (162 to 172 atoms): 2 to 4 s each on one shared H100.", "rev-vdW-DF2 relaxation of a slab in our DFT code, 7 runs (162 to 172 atoms): 160 to 664 s each on 16 vCPUs (AMD EPYC, Intel Xeon).", "rev-vdW-DF2 single point on a slab in our DFT code, with a search for lower electronic states, 3 runs (162 to 172 atoms): 80 to 963 s each on 16 vCPUs (AMD EPYC).", "a search for a fragment's poses with the learned potential PET-MAD (130 atoms): 1,501 s on 16 vCPUs (Intel Xeon).", "a search for a fragment's poses among spectators with the learned potential PET-MAD (172 atoms): 1,228 s on 16 vCPUs (AMD EPYC).", "r²SCAN+rVV10 single point on a slab in our DFT code, with a search for lower electronic states, 2 runs (162 to 172 atoms): 355 to 442 s each on 16 vCPUs (AMD EPYC).", "optB88-vdW single point on a slab in our DFT code, with a search for lower electronic states, 2 runs (162 to 172 atoms): 95 to 122 s each on 16 vCPUs (AMD EPYC).", "RPBE single point on a slab in our DFT code, with a search for lower electronic states, 2 runs (162 to 172 atoms): 65 to 87 s each on 16 vCPUs (AMD EPYC).", "rev-vdW-DF2 force constants of an adsorbate by finite differences in our DFT code, 2 runs (172 atoms): 871 to 916 s each on 16 vCPUs (AMD EPYC)."]}